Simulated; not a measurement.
{"property": "how strain changes a point defect's energies", "host": "fcc Al", "formula": "Al", "defect": "Pt on a site of Al", "symbol": "Pt_Al", "method": "Plane-wave PAW DFT, in a supercell of 108 sites with 8×8×8 k-points, Methfessel–Paxton smearing of 0.2 eV and the defect's own symmetry, at 0 K and without vibrations, dispersion or spin–orbit coupling. It started on that site and was rattled and relaxed, and no other site was searched. PBEsol relaxed the atoms to 0.005 eV/Å without strain, and to 0.01 at each strain of the series. r²SCAN and RPBE each moved the atoms again, without strain. Each method has its own lattice and elastic constants, and its cutoff's middle is 390 eV in PBEsol, 570 eV in r²SCAN and 390 eV in RPBE. Each relaxed cell was searched for lower electronic states of that symmetry. A strained one starts from the unstrained structure and magnetic order, so another form may come lower under strain. Dipoles come from the stress less the perfect supercell's, averaged over the defect's own symmetry.", "known_error": "On about 4×4×4 k-points the main method (PBEsol, or RPBE in Fe, Co and Ni) missed 63 measured volumes of solutes and vacancies in elemental metals by just over 25% of their mean size on average, with every clear sign right, which narrowly fails a mark that was set beforehand. It was worst in iron and for both vacancies that were checked, whose contractions came out about twice the measured ones. No compound was checked. The series' departures from straight lines depend on the k-mesh, and are unsure.", "definitions": "Strain and stress are positive in tension. The conventional cell's a lies along x and its b in the plane of x and y, and tensors are listed as xx, yy, zz, yz, xz and xy. The elastic dipole is minus the formation energy's slope in the strain, with the atoms' chemical potentials fixed. The relaxation volume is that energy's slope in the pressure, where 1 Å³ is 6.24 meV/GPa. It's the crystal's change of volume at a fixed number of sites. An atom's listed neighbours are only its nearest, and may leave out bonds that are over about a tenth longer. Under biaxial strain the crystal is a film on the named plane with a free face, and under uniaxial stress a bar along the named direction with free sides, both by linear elasticity.", "notes": [], "host_crystal": {"space_group": "Fm-3m", "a_b_c_Å": {"PBEsol": [4.015, 4.015, 4.015], "r²SCAN": [3.994, 3.994, 3.994], "RPBE": [4.065, 4.065, 4.065]}, "volume_per_atom_Å3": {"PBEsol": 16.18, "r²SCAN": 15.93, "RPBE": 16.8}, "bulk_modulus_GPa": {"PBEsol": 82, "r²SCAN": 92, "RPBE": 76}, "elastic_constants_in_PBEsol_GPa": {"C11": 118, "C12": 64, "C44": 36}}, "structure_in_PBEsol": {"point_group_within_0.04_Å": "m-3m", "in_words": "One Pt has 12 Al at 2.80 Å, and lies on a site of Al, which in the perfect crystal has 12 neighbours at a mean 2.84 Å.", "nearest_atoms_Å": ["Pt 0.00 0.00 0.00", "Al 1.98 1.98 0.00", "Al 1.98 0.00 1.98", "Al 1.98 0.00 -1.98", "Al -1.98 1.98 0.00", "Al -1.98 -1.98 0.00", "Al 0.00 -1.98 -1.98", "Al -1.98 0.00 1.98", "Al 0.00 1.98 1.98", "Al 0.00 -1.98 1.98", "Al 1.98 -1.98 0.00", "Al -1.98 0.00 -1.98", "Al 0.00 1.98 -1.98"]}, "Bader_charges_and_volumes_in_PBEsol": "Pt -2.83 e and 29.0 Å³", "elastic_dipole_eV": {"PBEsol": [-3.5, -3.5, -3.5, 0.0, 0.0, 0.0], "r²SCAN": [-2.8, -2.8, -2.8, 0.0, 0.0, 0.0], "RPBE": [-3.1, -3.1, -3.1, 0.0, 0.0, 0.0]}, "relaxation_volume_Å3": {"PBEsol": -6.9, "r²SCAN": -5.0, "RPBE": -6.7}, "slopes_of_the_formation_energy": {"meV_per_%_of_biaxial_strain": {"(1 1 1)": {"PBEsol": 39, "r²SCAN": 34, "RPBE": 34}}, "meV_per_%_of_strain_under_uniaxial_stress": {"[1 0 0]": {"PBEsol": 11, "r²SCAN": 10, "RPBE": 9}}}, "agreement_of_the_methods": "Each of the defect's volumes and slopes has 3 methods. Of the 3 that aren't close to zero, they agree on every sign, and their range is a median 14% of the largest size.", "series_in_PBEsol": {"hydrostatic_pressure": {"volume_change_%": [-1.5, 0.0, 1.5], "pressure_GPa": [1.28, 0.0, -1.19], "defect": {"change_in_formation_energy_meV": [-52, 0, 54], "mean_distance_from_Pt_to_its_12_nearest_Al_Å": [2.786, 2.797, 2.808]}}, "biaxial_strain_on_(1 1 1)": {"strain_%": [-2.0, -1.0, 0.0, 1.0, 2.0], "stress_GPa": [-3.16, -1.48, 0.0, 1.28, 2.36], "volume_change_per_unit_strain": 1.12, "defect": {"change_in_formation_energy_meV": [-56, -33, 0, 46, 84], "mean_distance_from_Pt_to_its_12_nearest_Al_Å": [2.782, 2.79, 2.797, 2.805, 2.813]}}, "uniaxial_stress_along_[1 0 0]": {"strain_%": [-1.0, 0.0, 1.0], "stress_GPa": [-0.74, 0.0, 0.73], "volume_change_per_unit_strain": 0.3, "defect": {"change_in_formation_energy_meV": [-5, 0, 17], "mean_distance_from_Pt_to_its_12_nearest_Al_Å": [2.795, 2.797, 2.799]}}}, "run_times": ["PBEsol relaxation, in the DFT code (108 atoms): 21 s on 16 vCPUs (AMD EPYC 9755).", "PBEsol relaxation and search for lower states of the perfect supercell, in the DFT code (108 atoms): 41 s on 16 vCPUs (AMD EPYC).", "PBEsol relaxation and search for lower states, in the DFT code (108 atoms): 103 s on 16 vCPUs (AMD EPYC).", "PBEsol relaxations and searches for lower states under strain of the perfect supercell, in the DFT code, 3 runs (108 atoms): 75 to 304 s each on 16 vCPUs (AMD EPYC).", "PBEsol relaxations and searches for lower states under strain, in the DFT code, 3 runs (108 atoms): 480 to 1,389 s each on 16 vCPUs (Intel Xeon).", "r²SCAN relaxation and search for lower states of the perfect supercell, in the DFT code (108 atoms): 106 s on 16 vCPUs (AMD EPYC).", "r²SCAN relaxation and search for lower states, in the DFT code (108 atoms): 350 s on 16 vCPUs (Intel Xeon).", "RPBE relaxation and search for lower states of the perfect supercell, in the DFT code (108 atoms): 39 s on 16 vCPUs (AMD EPYC).", "RPBE relaxation and search for lower states, in the DFT code (108 atoms): 179 s on 16 vCPUs (AMD EPYC 9755)."]}